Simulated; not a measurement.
{"formula": "Tb2SiO4Se", "space_group": "Pbcm", "property": "electric field gradients and quadrupole couplings", "method": {"name": "r²SCAN", "program": "our DFT code", "known_error": "In our tests on 74 crystals, 83 quadrupole couplings of various elements lay typically 10% from the measured ones, and within 25% four times in five, though small ones can be far off."}, "notes": ["The gradients are for atoms at rest. Vzz is the tensor's principal value of largest size. A coupling is the size of eQVzz/h, for the isotope's tabulated quadrupole moment Q (Stone, IAEA, INDC(NDS)-0833, 2021). A site's number counts its element's sites in the structure's order.", "Any hyperfine field from the 4f moments of Tb is left out.", "The remaining notes are on the crystal's structure and ground state.", "Tb is calculated as trivalent, with its 4f electrons held in the core, so their moment and levels are left out. Its PAW file is pslibrary's, regenerated with an added f projector that was set by agreement with VASP.", "Tb's filled 4f level can really lie above the anions' bands, and narrow the gap greatly.", "The gap in r²SCAN is usually too narrow, unless a real 4f level lies inside it."], "values": {"sites": {"Tb1": {"Vzz_1e21_V_per_m2": null}, "Tb2": {"Vzz_1e21_V_per_m2": null}, "Si": {"Vzz_1e21_V_per_m2": 2.32, "asymmetry": 0.13}, "O1": {"Vzz_1e21_V_per_m2": 4.34, "asymmetry": 0.13, "Vzz_axis": "towards a neighbouring Si", "isotope": "17O", "quadrupole_coupling_size_MHz": 2.69, "highest_NQR_line_MHz": 0.803}, "O2": {"Vzz_1e21_V_per_m2": 3.69, "asymmetry": 0.19, "Vzz_axis": "towards a neighbouring Si", "isotope": "17O", "quadrupole_coupling_size_MHz": 2.29, "highest_NQR_line_MHz": 0.681}, "Se": {"Vzz_1e21_V_per_m2": 4.24, "asymmetry": 0.78}}}, "structure": {"cell": {"a": 6.026, "b": 6.965, "c": 10.8}, "sites": [["Tb", "4c", 0.1079, 0.25, 0], ["Tb", "4d", 0.3691, 0.5302, 0.25], ["Si", "4c", 0.6122, 0.25, 0], ["O", "8e", 0.2254, 0.57, 0.0321], ["O", "8e", 0.4465, 0.239, 0.62], ["Se", "4d", 0.0763, 0.8773, 0.25]], "relaxed_in": "r²SCAN", "starting_structure": "a measured one from the Crystallography Open Database"}, "ground_state": {"method": "r²SCAN", "program": "our DFT code", "energy_above_hull_meV_per_atom": 0, "magnetic_order_without_4f_moments": "none"}, "notes_on_the_results": {"notes": ["In 10²¹ V/m², Vzz comes out as +22.4 (asymmetry 0.32) at Tb1 and +15.8 (asymmetry 0.35) at Tb2. That isn't given as a value, since the 4f electrons are frozen as a round shell, which leaves out their own gradient.", "By Löwdin's projections, O1's p orbital along the axis of Vzz holds 1.63 electrons, and the two across it 1.73 each on average; O2's p orbital along the axis of Vzz holds 1.64 electrons, and the two across it 1.72 each on average. These counts move charge from anions to cations, so they compare only between sites with like neighbours, and to about 0.03 electron. In our tests an imbalance of under 0.2 electron followed the gradient poorly."]}, "run_times": {"this_property": ["Our DFT code, r²SCAN single point with electric field gradients (32 atoms, 90 k-points): 16 s on 16 vCPUs (AMD EPYC).", "Our DFT code, r²SCAN single point (32 atoms, 90 k-points): 16 s on 16 vCPUs (AMD EPYC).", "Together these used 8.5 vCPU-minutes."]}}